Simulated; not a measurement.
{"formula": "Ti6PdC4", "space_group": "Cmcm", "property": "optical response and colour of a metal", "method": {"name": "r²SCAN", "program": "dft", "known_error": "In our tests on 21 metals, its reflectance near 633 nm missed the measured one by 4 percentage points in the median, but by 19 to 28 in copper, TiN and AuAl₂, and in an earlier test by 38 in VN."}, "notes": ["The spectrum is that of independent particles, without local fields or spin–orbit coupling. The free electrons' damping isn't calculated, but taken as 0.1 eV. The transitions between bands are smeared by 0.1 eV, and their lifetimes, which would smooth peaks and dips, are left out.", "A reflectance is a flat surface's at normal incidence, and the colour is that of its mirror reflection in daylight. They and ε are means over polarisations. The film is free-standing and has that mean ε, and the sunlight is AM1.5G. The sphere is far smaller than the wavelength, and a value for a range is a mean over photon energy.", "The lowest plasmon is taken as the first energy at which ε₁ rises through zero with an ε₂ under 2, or under 5 if that zero is sharp. The strongest peak of energy loss can lie far higher. Over 8 eV ε₁ often grazes zero, so the plasmon can be many eV wide, and another zero could have counted. Its energy hasn't been tested against measurement."], "structure": {"cell": {"a": 3.097, "b": 10.343, "c": 16.453}, "sites": [["Ti", "4a", 0, 0, 0], ["Ti", "4c", 0, 0.1478, 0.25], ["Ti", "8f", 0, 0.2756, 0.5765], ["Ti", "8f", 0, 0.4625, 0.1479], ["Pd", "4c", 0, 0.837, 0.25], ["C", "8f", 0, 0.091, 0.1216], ["C", "8f", 0, 0.3612, 0.0394]], "relaxed_in": "r²SCAN", "starting_structure": "a calculated one from the Alexandria database"}, "values": {"unscreened_plasma_energy_of_free_electrons_eV": 2.88, "least_unscreened_plasma_energy_over_polarisations_eV": 1.64, "polarisation_of_plasmon_and_onset": "along a", "lowest_plasmon_eV": 11.57, "interband_onset_eV": null, "reflectance_percent": {"450 nm": 48, "550 nm": 46, "633 nm": 45, "650 nm": 45}, "permittivity_at_633_nm": {"ε1": 4.9, "ε2": 15}, "interband_ε2": {"0.5 eV": 64, "0.75 eV": 50, "1 eV": 38, "1.25 eV": 28, "1.5 eV": 17, "2 eV": 15, "3 eV": 15, "5 eV": 11}, "colour_CIELAB": {"L*": 73, "a*": 0, "b*": -1, "C*": 1}, "sunlight_absorbed_by_an_opaque_piece_percent": 46, "daylight_through_a_10_nm_film_percent": 28, "width_of_hyperbolic_range_eV": 0.0, "absorption_of_a_small_sphere_in_water_um2_per_um3": {"400 to 700 nm": 13, "700 to 1350 nm": 6.3}, "mean_interband_ε2_from_800_to_2500_nm": 38}, "ground_state": {"method": "r²SCAN", "program": "dft", "energy_above_hull_meV_per_atom": 24, "magnetic_order": "none"}, "notes_on_the_results": {"notes": ["The free electrons' plasma energy is 2.88 eV (3.9 along a, 2.6 along b and 1.6 along c). The plasmon is given for light polarised along a, where the crystal conducts best. That polarisation's ε₁ first rises through zero at 1.70 eV, but with an ε₂ of 13 that is too damped to count as a plasmon. The lowest zero that is sharp, or has little loss, is the plasmon at 11.57 eV.", "For light polarised along a, the ε₂ of the transitions between bands is already over 1 at 0.3 eV, the lowest energy that is looked at, so no onset is given. A clear window, in which it stays under 1 just above the plasmon, is looked for only where the plasmon lies under 5 eV.", "At 633 nm, depending on the polarisation, it reflects 43% along a, 48% along b and 43% along c, a contrast of 5 points.", "The absorption of a small sphere of it in water has no strong, clear peak between 0.5 and 5 eV, but rises to 45 μm² per μm³ by 5 eV. The sphere's plasmon needs ε₁ near −3.5 and a small ε₂.", "From 0.3 eV, the lowest energy that is looked at, to 1.19 eV, ε₁ is negative for one polarisation and positive for another, and that is the widest of several such stretches. But to count as hyperbolic it has to be larger in size than ε₂ in both, and no such range is 0.05 eV wide. Within that stretch it comes nearest at 0.49 eV, where ε is −36 + 84i along a, 8.7 + 83i along b and 20 + 48i along c."]}, "run_times": {"this_property": ["r²SCAN single point with independent-particle optics (22 atoms, 300 k-points, 263 bands, k·p interpolation between the k-points): 2.0 min on 16 vCPUs (Intel Xeon)."]}}